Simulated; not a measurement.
{"formula": "Sc2CoPtC", "space_group": "P4/mmm", "property": "magnetocrystalline anisotropy and orbital moments", "method": {"name": "r²SCAN with spin–orbit coupling, in the projected form, by second variation, summed by tetrahedra", "program": "dft", "known_error": "On 20 ferromagnetic metals in our tests, given their measured structures and orders, it had the measured easy direction for 16 and the anisotropy constant within a factor of two for 10, but another order can reverse its sign. r²SCAN has no unique form for spins that can tilt. On 60 random magnets with small cells, in the DFT code but with smearing, older PAW data and coarser k-meshes, the spin–orbit part in its multicollinear form, which we trust less, differed from the projected form's by a median of 21%, and had the other sign for 6. In the projected form, second variation came within 10% of self-consistent runs for 56 of the 58 of those that had both."}, "notes": ["With so heavy an element, second variation can be a third off a self-consistent result.", "The anisotropy is for 0 K, and includes the dipolar energy. We haven't tested the orbital moments against measurements.", "The remaining notes are on the crystal's structure and ground state.", "r²SCAN puts the magnetic metals Cr, Fe and Co too low in energy beside many of their compounds, so one that has been made can seem unstable, most of all where that element is among its competing phases.", "r²SCAN can give a metal moments that are too large, or that the real one lacks, and can choose the wrong order."], "caution": "The crystal's structure or ground state is in some doubt; see the notes after the results.", "values": {"anisotropy_constant_MJ_per_m3": -2.87, "anisotropy_energy_meV_per_magnetic_atom": -1.3, "easy_plane_at_right_angles_to": "c", "direction_is_clear_of_the_k_point_error": true, "spin_magnetisation_T": 0.2, "orbital_moments_μB": {"spins along c": {"Sc": -0.01, "Co": 0.047, "Pt": 0.073, "C": -0.004}, "spins along a": {"Sc": -0.008, "Co": 0.029, "Pt": 0.033, "C": 0.004}}}, "structure": {"cell": {"a": 4.526, "c": 3.621}, "sites": [["Sc", "2e", 0, 0.5, 0.5], ["Co", "1a", 0, 0, 0], ["Pt", "1c", 0.5, 0.5, 0], ["C", "1b", 0, 0, 0.5]], "relaxed_in": "r²SCAN", "starting_structure": "a calculated one from the Alexandria database"}, "ground_state": {"method": "r²SCAN", "program": "dft", "energy_above_hull_meV_per_atom": 51, "magnetic_order": "ferromagnetic", "kind_of_order_is_decided_in_this_method": false}, "notes_on_the_results": {"notes": ["Spin–orbit coupling is added to the collinear state by second variation. In r²SCAN the spin moments within atomic spheres are Sc −0.03, Co 1.32, Pt 0.14, C 0.04 μB.", "The spins lie in the plane at right angles to c. Along c they cost 1.33 meV per magnetic atom more, so K = −2.87 MJ/m³, to within about 0.26 from the k-points and how they are summed.", "In meV per magnetic atom, the energy along a less that along c is made of −1.31 from spin–orbit coupling in second variation with smearing, −0.02 from removing the smearing and +0.01 from the dipolar fields between the atoms (without a sample's shape). Half the change in each element's spin–orbit energy is Sc −0.01, Co +0.08, Pt −0.91, C +0.00. That splits what two elements cause together equally between them, and would add up to the first part if second order were exact. Here the shares add up to −0.84, which is far from it, so they are at best a rough guide to which element causes the anisotropy.", "Orbital moments are means over a site's atoms, projected on orthogonalised (Löwdin) atomic orbitals, in second variation, and positive where parallel to the atom's spin.", "The anisotropy field 2|K|/M would be 36.9 T, but no field, magnetic hardness or energy product is given as a value where μ₀M is under 0.2 T.", "The dipolar part is summed over the spin density of the run without spin–orbit coupling. It leaves out each atom's field on itself, taking an atom to be all the points that lie nearest to it.", "In its projected form, r²SCAN sees the spin density only along the direction that is being tested, so a tilt of the spins away from that direction has no exchange field.", "The finest k-mesh has 13,500 points. The directions' energies are summed on it by tetrahedra, which have no smearing but converge more slowly with the k-mesh. The density, the spin and orbital moments and the elements' shares have a Gaussian smearing of 0.1 eV. The PAW data and the cutoff, of 627 eV, are the defaults of the DFT code.", "The remaining notes are on the crystal's structure and ground state.", "The magnetic order is undecided, since the lowest states are too close to rank with confidence."]}, "run_times": {"this_property": ["r²SCAN single point (5 atoms, 500 k-points, spin-polarised): 27 s on 4 vCPUs (Intel Xeon).", "NumPy and SciPy, dipolar sum over the spin density: 5 s on 4 vCPUs (Intel Xeon).", "r²SCAN single point with force-theorem magnetic anisotropy, continued from the converged state, 2 runs (5 atoms, 500 k-points, spin-polarised): 2.8 min (4,000-point k-mesh for the non-self-consistent bands) and 5.5 min (13,500-point k-mesh for the non-self-consistent bands) on 4 vCPUs (Intel Xeon).", "Together these used 35 vCPU-minutes."]}}